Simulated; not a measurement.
{"formula": "HfTa3Fe8", "space_group": "R3m", "property": "plasma frequency and Fermi velocity", "method": {"name": "r²SCAN", "program": "The DFT code and BoltzTraP2 26.3.1", "known_error": "In our tests on 28 metals, its plasma frequencies missed the measured ones by 13% in the median and were mostly too high, most of all in the magnets Fe and FeSn, at 1.7 and 2.6 times the measured."}, "notes": ["BoltzTraP2 interpolated the bands from 1030 irreducible k-points. The sums over the Fermi surface are at 300 K, without spin–orbit coupling. The plasma frequency is Drude's, unscreened. All electrons are taken to have one mean free path λ, which isn't calculated. Correlations that make electrons heavier are left out.", "These are the figures of the magnetic order that is given, and can change much with that order.", "The remaining notes are on the crystal's structure and ground state.", "r²SCAN puts the magnetic metals Cr, Fe and Co too low in energy beside many of their compounds, so one that has been made can seem unstable, most of all where that element is among its competing phases.", "r²SCAN can give a metal moments that are too large, or that the real one lacks, and can choose the wrong order."], "structure": {"cell": {"a": 4.875, "c": 23.903}, "sites": [["Hf", "3a", 0, 0, 0], ["Ta", "3a", 0, 0, 0.1265], ["Ta", "3a", 0, 0, 0.4988], ["Ta", "3a", 0, 0, 0.6226], ["Fe", "3a", 0, 0, 0.3118], ["Fe", "3a", 0, 0, 0.8123], ["Fe", "9b", 0.1668, 0.8332, 0.3959], ["Fe", "9b", 0.1667, 0.8333, 0.895]], "relaxed_in": "r²SCAN", "starting_structure": "a guess, made by putting other elements into another crystal's structure, and relaxing or resizing it with learned potentials"}, "values": {"plasma_frequency_eV": 3.27, "rms_fermi_velocity_1e5_m_per_s": 2.57, "resistivity_times_mean_free_path_1e-16_ohm_m2": 13.2, "lowest_plasma_frequency_eV": 2.86, "highest_plasma_frequency_eV": 3.45, "resistivity_times_mean_free_path_along_best_axis_1e-16_ohm_m2": 11.8, "resistivity_times_mean_free_path_along_worst_axis_1e-16_ohm_m2": 17.7, "spin_polarisation_of_current_percent": -13}, "ground_state": {"method": "r²SCAN", "program": "dft", "energy_above_hull_meV_per_atom": 10, "magnetic_order": "ferrimagnetic"}, "notes_on_the_results": {"notes": ["The plasma frequency is 3.45 eV in the ab plane and 2.86 along c, with a root mean square of 3.27.", "The resistivity times λ is 11.8 × 10⁻¹⁶ Ω m² in the ab plane and 17.7 along c, with a harmonic mean of 13.2.", "The mean plasma frequency is 2.16 eV for the majority spin and 2.45 eV for the minority spin, which add in squares. In these sums the two spins have 0.56 and 0.28 states per eV and atom, with root-mean-square velocities of 2.08 and 3.34 × 10⁵ m/s. With one relaxation time, the current's spin polarisation is 13%, in favour of the minority spin."]}, "run_times": {"this_property": ["r²SCAN single point with band energies, 10 runs (12 atoms, 784 k-points, spin-polarised): from 45 s (bands at 58 k-points) to 98 s (bands at 320 k-points) on 16 vCPUs (AMD EPYC), summing to 12 min.", "BoltzTraP2, band interpolation and Boltzmann transport, 4 runs (12 atoms): from 6 s (18 bands, 396 irreducible k-points) to 16 s (18 bands, 1,030 irreducible k-points) on 4 vCPUs (AMD EPYC), summing to 42 s.", "Together these used 3.4 vCPU-hours."]}}